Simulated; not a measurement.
{"formula": "SrZrGe2O7", "space_group": "C2", "property": "relaxed structure and formation energy", "method": {"name": "r²SCAN", "program": "dft", "known_error": "On oxides and halides in our tests, it missed measured formation enthalpies by 0.07 eV per atom and volumes by 1% on average. Its competing phases and elements may have used any of our builds. Put on one zero, their energies agreed within 0.13 meV per atom in nine of ten, but about one magnetic run in fifty ended in another state."}, "notes": ["A learned potential took the relaxation's first steps, and DFT finished it. No distortion of lower symmetry was looked for, except any that an order of spins or orbitals brings, so the crystal may be unstable against one.", "The hull is built from a list of measured and predicted phases of these elements, in the same method. Most of those were relaxed by a learned potential and then loosely by DFT, which in a few left the potential's cell as it was.", "In our tests the cohesive energies of 22 transition metals missed by 0.4 eV per atom on average, and a compound carries its elements' errors in proportion.", "A label such as O1 counts that element's sites, in the structure's order.", "Our list of phases has no other structure of this formula, so none was compared.", "The gap in r²SCAN is typically 20 to 30% too narrow, by our tests."], "structure": {"cell": {"a": 7.211, "b": 8.888, "c": 4.859, "beta": 100.09}, "sites": [["Sr", "2a", 0, 0, 0], ["Zr", "2a", 0, 0.5952, 0], ["Ge", "4c", 0.2166, 0.2725, 0.4275], ["O", "2b", 0, 0.1961, 0.5], ["O", "4c", 0.1225, 0.7788, 0.2642], ["O", "4c", 0.1776, 0.4395, 0.2353], ["O", "4c", 0.2182, 0.6301, 0.7848]], "relaxed_in": "r²SCAN", "before_relaxation": {"source": "a calculated one from the Open Quantum Materials Database", "space_group": "C2", "cell": {"a": 7.219, "b": 8.958, "c": 4.853, "beta": 100.12}, "sites": [["Sr", "2a", 0, 0, 0], ["Zr", "2a", 0, 0.5961, 0], ["Ge", "4c", 0.2162, 0.2739, 0.4267], ["O", "2b", 0, 0.1945, 0.5], ["O", "4c", 0.1195, 0.7809, 0.2662], ["O", "4c", 0.1789, 0.4417, 0.2368], ["O", "4c", 0.2217, 0.6313, 0.7894]]}}, "values": {"formation_energy_eV_per_atom": -2.662, "energy_above_hull_meV_per_atom": 12, "cohesive_energy_eV_per_atom": 5.86, "band_gap_eV": 4.67, "gap_is_direct": true, "least_direct_gap_eV": 4.67, "density_g_per_cm3": 4.72, "volume_Å3_per_atom": 13.94, "magnetic_order": "none", "dimensions_of_bonding": 3, "is_polar": true, "nearest_neighbours_Å": {"Ge–O": 1.73, "Zr–O": 2.06, "Sr–O": 2.41}, "neighbours": {"Sr": "8 O (4 at 2.41 to 2.43 and 4 at 2.82 to 2.99 Å)", "Zr": "6 O (2 at 2.06, 2 at 2.09 and 2 at 2.17 Å) [ZrO₆ octahedron, angles 82 to 106°]", "Ge": "4 O (1 at 1.73, 2 at 1.75 and 1 at 1.79 Å) [GeO₄ tetrahedron, angles 100 to 117°]", "O1": "2 Ge at 1.79 Å (135° apart) and 2 Sr at 2.99 Å", "O2 and O4": "1 Ge at 1.73 to 1.75 Å, 1 Zr at 2.06 to 2.17 Å (Ge–O–Zr 129 to 136°) and 1 Sr at 2.41 to 2.43 Å", "O3": "1 Ge at 1.75 Å, 1 Zr at 2.09 Å (Ge–O–Zr 152°) and 1 Sr at 2.82 Å"}, "shortest_distances_of_other_pairs_Å": {"Ge–Ge": 3.32, "Sr–Ge": 3.39, "Zr–Ge": 3.52, "Sr–Zr": 3.6}, "lowest_mixture_of_other_formulas": [{"formula": "ZrGeO4", "space_group": "I4_1/a", "share_of_atoms": 0.545, "formation_energy_eV_per_atom": -2.801, "structure_is_from": "the Materials Project"}, {"formula": "SrGeO3", "space_group": "P-1", "share_of_atoms": 0.455, "formation_energy_eV_per_atom": -2.521, "structure_is_from": "the Materials Project"}], "energy_above_that_mixture_meV_per_atom": 12}, "notes_on_the_results": {"notes": ["Through its 8 O, Sr shares edges with 3 Zr and 2 Ge, and corners with 2 Sr and 6 Ge. Through its 6 O, Zr shares edges with 3 Sr, and corners with 6 Ge. Through its 4 O, Ge shares an edge with 1 Sr, and corners with 3 Sr, 3 Zr and 1 Ge (Ge–O–Ge 135°).", "The formation energy is relative to fcc Sr (ferromagnetic in r²SCAN, unlike the real metal; the moments lower that metal by about 8 meV per Sr atom), ω-Zr (lower in r²SCAN than its usual form), diamond Ge and O₂ molecules.", "The relaxed crystal is itself among the listed phases, one from OQMD.", "No moments survive from a start with parallel spins.", "The band gap is direct, at Γ."]}, "run_times": {"relaxation_and_ground_state": ["The learned potential PET-MAD, first guess at the structure, which DFT may not use (11 atoms): 13 s on 4 vCPUs (AMD EPYC).", "r²SCAN single point, 2 runs (11 atoms): 15 s (64 k-points, spin-polarised) and 21 s (288 k-points) on 4 vCPUs (AMD EPYC).", "r²SCAN relaxation (11 atoms, 64 k-points, 6 steps): 16 s on 4 vCPUs (AMD EPYC).", "r²SCAN single point with band energies (11 atoms, 64 k-points, bands at 144 k-points): 10 s on 16 vCPUs (AMD EPYC).", "r²SCAN single point with band energies (11 atoms, 64 k-points, bands at 5 k-points): 12 s on 4 vCPUs (AMD EPYC).", "Together these used 7.8 vCPU-minutes."]}}